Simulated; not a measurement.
{"formula": "KYbP3O9", "space_group": "P-6c2", "property": "relaxed structure and formation energy", "method": {"name": "r²SCAN", "program": "dft", "known_error": "On oxides and halides in our tests, it missed measured formation enthalpies by 0.07 eV per atom and volumes by 1% on average. Its competing phases and elements may have used any of our builds. Put on one zero, their energies agreed within 0.13 meV per atom in nine of ten, but about one magnetic run in fifty ended in another state."}, "notes": ["A learned potential took the relaxation's first steps, and DFT finished it. No distortion of lower symmetry was looked for, except any that an order of spins or orbitals brings, so the crystal may be unstable against one.", "The values with spin–orbit coupling rest on a further run, with no atom moved. All the others leave it out.", "The hull is built from a list of measured and predicted phases of these elements, in the same method. Most of those were relaxed by a learned potential and then loosely by DFT, which in a few left the potential's cell as it was.", "A label such as O1 counts that element's sites, in the structure's order.", "The formation energy is relative to bcc K, fcc Yb, black P (measured enthalpies usually start from red P or else from white P, which lies higher) and O₂ molecules.", "Our list of phases has no other structure of this formula, so none was compared.", "r²SCAN binds trivalent Yb too weakly, by about 0.6 eV for each Yb atom beyond its usual error, and divalent YbCl₂ by 0.4, in our tests against measurement."], "caution": "Some of these results are doubtful; see the notes after them.", "structure": {"cell": {"a": 6.846, "c": 10.436}, "sites": [["K", "2a", 0, 0, 0], ["Yb", "2c", "1/3", "2/3", 0], ["P", "6k", 0.4347, 0.0661, 0.25], ["O", "6k", 0.4418, 0.3036, 0.25], ["O", "12l", 0.0516, 0.3815, 0.1275]], "relaxed_in": "r²SCAN", "before_relaxation": {"source": "a guess, made by putting other elements into another crystal's structure, and relaxing or resizing it with learned potentials", "space_group": "P-6c2", "cell": {"a": 6.871, "c": 10.423}, "sites": [["K", "2a", 0, 0, 0], ["Yb", "2c", "1/3", "2/3", 0], ["P", "6k", 0.4391, 0.0661, 0.25], ["O", "6k", 0.4421, 0.2999, 0.25], ["O", "12l", 0.0518, 0.3878, 0.1277]]}}, "values": {"formation_energy_eV_per_atom": -2.59, "energy_above_hull_meV_per_atom": 60, "cohesive_energy_eV_per_atom": 5.35, "band_gap_eV": 0.0, "states_at_fermi_level_per_eV_per_atom": null, "unenhanced_sommerfeld_coefficient_mJ_per_K2_per_mol_of_atoms": null, "density_g_per_cm3": 3.52, "volume_Å3_per_atom": 15.13, "magnetic_order": "none", "formation_energy_with_spin_orbit_eV_per_atom": -2.584, "band_gap_with_spin_orbit_eV": 0.0, "states_at_fermi_level_with_spin_orbit_per_eV_per_atom": null, "dimensions_of_bonding": 3, "is_polar": false, "nearest_neighbours_Å": {"P–O": 1.49, "Yb–O": 2.35, "K–O": 2.79}, "neighbours": {"K": "6 O at 2.79 Å [KO₆ octahedron, angles 72 to 99°]", "Yb": "6 O at 2.35 Å [YbO₆ octahedron]", "P": "4 O (2 at 1.49 and 2 at 1.60 Å)", "O1": "2 P at 1.60 Å (137° apart)", "O2": "1 P at 1.49 Å, 1 Yb at 2.35 Å and 1 K at 2.79 Å"}, "shortest_distances_of_other_pairs_Å": {"K–Yb": 3.95}, "lowest_mixture_of_other_formulas": [{"formula": "KYbP4O12", "space_group": "P2_1/c", "share_of_atoms": 0.514, "formation_energy_eV_per_atom": -2.587, "structure_is_from": "the Materials Project"}, {"formula": "KYbP2O7", "space_group": "P2_1/c", "share_of_atoms": 0.471, "formation_energy_eV_per_atom": -2.799, "structure_is_from": "the Materials Project"}, {"formula": "P", "space_group": "P2/c", "share_of_atoms": 0.014, "formation_energy_eV_per_atom": -0.02, "lies_below_the_elements_reference": true}], "energy_above_that_mixture_meV_per_atom": 60}, "notes_on_the_results": {"notes": ["Through its 6 O, Yb shares corners with 6 P. Through its 4 O, P shares corners with 2 Yb and 2 P (P–O–P 137°). That count leaves out K.", "The relaxed crystal is itself among the listed phases, one built by analogy with a form of KCaP₃O₉.", "No moments survive from a start with parallel spins.", "Any gap is under 0.05 eV, as the valence and conduction bands touch or nearly do. r²SCAN puts ytterbium's filled 4f states too high, which often closes a gap. In that functional the crystal's electrons nearly fill whole bands, so the real one may well be a semiconductor.", "No value is given for the states at the Fermi level or the Sommerfeld coefficient, since the states vary too steeply with energy there for an average to describe them."]}, "run_times": {"relaxation_and_ground_state": ["The learned potential PET-MAD, first guess at the structure, which DFT may not use (28 atoms): 15 s on 4 vCPUs (Intel Xeon).", "r²SCAN single point (28 atoms, 48 k-points, spin-polarised): 68 s on 4 vCPUs (AMD EPYC).", "r²SCAN single point (28 atoms, 75 k-points, spin-polarised, light settings): 14 s on 16 vCPUs (AMD EPYC).", "r²SCAN relaxation (28 atoms, 144 k-points, 5 steps): 43 s on 16 vCPUs (Intel Xeon).", "r²SCAN single point (28 atoms, 320 k-points): 32 s on 16 vCPUs (Intel Xeon).", "r²SCAN single point (28 atoms, 75 k-points, light settings): 14 s on 4 vCPUs (AMD EPYC).", "r²SCAN single point with band energies (28 atoms, 144 k-points, bands at 74 k-points): 24 s on 16 vCPUs (AMD EPYC).", "r²SCAN single point with density of states (28 atoms, 75 k-points, 600-point k-mesh for the density of states): 21 s on 16 vCPUs (AMD EPYC).", "r²SCAN+SOC single point with density of states (28 atoms, 75 k-points, 600-point k-mesh for the density of states): 40 s on 16 vCPUs (AMD EPYC).", "Together these used 53 vCPU-minutes."]}}